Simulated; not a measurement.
{"formula": "Y3ZnGa3Sn2", "space_group": "P-62m", "property": "optical response and colour of a metal", "method": {"name": "r²SCAN", "program": "dft", "known_error": "In our tests on 21 metals, its reflectance near 633 nm missed the measured one by 4 percentage points in the median, but by 19 to 28 in copper, TiN and AuAl₂, and in an earlier test by 38 in VN."}, "notes": ["The spectrum is that of independent particles, without local fields or spin–orbit coupling. The free electrons' damping isn't calculated, but taken as 0.1 eV. The transitions between bands are smeared by 0.1 eV, and their lifetimes, which would smooth peaks and dips, are left out.", "A reflectance is a flat surface's at normal incidence, and the colour is that of its mirror reflection in daylight. They and ε are means over polarisations. The film is free-standing and has that mean ε, and the sunlight is AM1.5G. The sphere is far smaller than the wavelength, and a value for a range is a mean over photon energy. The dip is the lowest clear local minimum from 390 to 750 nm, and its place is only rough.", "The lowest plasmon is taken as the first energy at which ε₁ rises through zero with an ε₂ under 2, or under 5 if that zero is sharp. The strongest peak of energy loss can lie far higher. Over 8 eV ε₁ often grazes zero, so the plasmon can be many eV wide, and another zero could have counted. Its energy hasn't been tested against measurement."], "structure": {"cell": {"a": 7.386, "c": 4.232}, "sites": [["Y", "3f", 0.3803, 0, 0], ["Zn", "1a", 0, 0, 0], ["Ga", "3g", 0.7643, 0, 0.5], ["Sn", "2d", "1/3", "2/3", 0.5]], "relaxed_in": "r²SCAN", "starting_structure": "a calculated one from the Alexandria database"}, "values": {"unscreened_plasma_energy_of_free_electrons_eV": 3.18, "polarisation_of_plasmon_and_onset": "none, as they are those of the mean ε", "lowest_plasmon_eV": 13.89, "interband_onset_eV": null, "reflectance_percent": {"450 nm": 60, "550 nm": 57, "633 nm": 58, "650 nm": 58}, "permittivity_at_633_nm": {"ε1": 1.7, "ε2": 28}, "dip_in_reflectance": {"wavelength_nm": 570, "reflectance_percent": 57}, "interband_ε2": {"0.5 eV": 22, "0.75 eV": 22, "1 eV": 41, "1.25 eV": 39, "1.5 eV": 41, "2 eV": 27, "3 eV": 21, "5 eV": 5.9}, "colour_CIELAB": {"L*": 80, "a*": 1, "b*": -2, "C*": 3}, "sunlight_absorbed_by_an_opaque_piece_percent": 40, "daylight_through_a_10_nm_film_percent": 15, "width_of_hyperbolic_range_eV": 0.0, "absorption_of_a_small_sphere_in_water_um2_per_um3": {"400 to 700 nm": 10, "700 to 1350 nm": 3.3}, "mean_interband_ε2_from_800_to_2500_nm": 33}, "ground_state": {"method": "r²SCAN", "program": "dft", "energy_above_hull_meV_per_atom": 139, "magnetic_order": "none"}, "notes_on_the_results": {"notes": ["The mean ε₁ first rises through zero at 0.58 eV, but with an ε₂ of 23 that is too damped to count as a plasmon. The lowest zero that is sharp, or has little loss, is the plasmon at 13.89 eV.", "Up to 8 eV, the mean ε₂ of the transitions between bands has a local peak of 41 at 1.1 eV. It is already over 1 at 0.3 eV, the lowest energy that is looked at, so no onset is given. A clear window, in which it stays under 1 just above the plasmon, is looked for only where the plasmon lies under 5 eV.", "At 633 nm, by axis, ε is 3.3 + 31i across c and −1.5 + 21i along c. Depending on the polarisation, it reflects 59% across c and 56% along c, a contrast of 3 points.", "The absorption of a small sphere of it in water has no strong, clear peak between 0.5 and 5 eV, but rises to 84 μm² per μm³ by 5 eV. The sphere's plasmon needs ε₁ near −3.5 and a small ε₂.", "From 1.38 eV to 2.39 eV, ε₁ is negative for one polarisation and positive for another, and that is the widest of several such stretches. But to count as hyperbolic it has to be larger in size than ε₂ in both, and no such range is 0.05 eV wide. Within that stretch it comes nearest at 1.58 eV, where ε is 9.9 + 46i across c and −6.0 + 31i along c."]}, "run_times": {"this_property": ["r²SCAN single point with independent-particle optics (9 atoms, 360 k-points, 129 bands, k·p interpolation between the k-points): 2.2 min on 4 vCPUs (Intel Xeon)."]}}